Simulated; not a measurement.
{"formula": "RbAuSe3", "space_group": "C2/c", "property": "Bader charges", "method": {"name": "r²SCAN+rVV10, with Bader's analysis of the density", "program": "our DFT code", "known_error": "In our tests on over 100 crystals, our DFT code's and VASP's mean charges of an element differed by 0.01 e in the median, and by about 0.3 e at most, in perchlorates, where our DFT code's match a calculation with all the electrons."}, "notes": ["Sites are numbered by element in the order of the structure's list, and are given only where an element's atoms differ by 0.05 e or more.", "A Bader charge is not an oxidation state: in a salt it's usually smaller, and in an alloy it also counts how the atoms share the space.", "Our own script averages the atoms' charges, and gives any maximum of the density on a bond between two like atoms of a non-metal or metalloid to those atoms.", "The values leave out spin–orbit coupling.", "The remaining notes are on the crystal's structure and ground state.", "The gap in r²SCAN+rVV10 is typically 20 to 30% too narrow, by our tests."], "values": {"mean_charges_e": {"Rb": 0.83, "Au": -0.06, "Se": -0.25}, "charges_of_unlike_sites_e": {"Se1": -0.19, "Se2": -0.29}, "mean_basin_volumes_Å3": {"Rb": 28.1, "Au": 29.2, "Se": 30.3}}, "structure": {"cell": {"a": 6.577, "b": 12.348, "c": 7.556, "beta": 105.26}, "sites": [["Rb", "4e", 0, 0.1604, 0.25], ["Au", "4e", 0, 0.4356, 0.25], ["Se", "4e", 0, 0.8023, 0.25], ["Se", "8f", 0.2427, 0.4217, 0.0591]], "relaxed_in": "r²SCAN+rVV10", "starting_structure": "a calculated one, made by putting other elements into a structure from the Materials Project or the Crystallography Open Database and relaxing it with the learned potential PET-OMat"}, "ground_state": {"method": "r²SCAN+rVV10", "program": "our DFT code", "energy_above_hull_meV_per_atom": 33, "magnetic_order": "none"}, "run_times": {"this_property": ["Our DFT code, r²SCAN+rVV10 single point with Bader charges (10 atoms, 180 k-points): 17 s on 16 vCPUs (Intel Xeon)."]}}